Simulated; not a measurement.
{"formula": "RbFeSe2", "space_group": "C2/c", "property": "electronic permittivity and Born charges", "method": {"name": "HSE06 perturbation theory, with the ions held, on the structure from r²SCAN+rVV10, in its magnetic order", "program": "dft", "known_error": "In our tests of HSE06 on 15 magnetic insulators, beside four in which it gave no value or didn't finish, the electronic permittivity was typically 6% from the measured one, and no crystal's mean error was much over 10%, except in two compounds of Eu, whose values were 20 and 51% too high."}, "notes": ["The indices and the reflectance, at normal incidence, hold well below the gap and above the vibrations, and the polarisability is by Clausius and Mossotti's relation. A single permittivity is a mean over directions, and the single index and the reflectance follow from the mean electronic permittivity. The principal indices are listed lowest first, and the birefringence is their spread.", "Tensors have x along a and y in the plane of a and b, and a Born tensor is that of the atom at its site's listed position, with a row for each direction of the field.", "The structure's stability wasn't tested in HSE06.", "The remaining notes are on the crystal's structure and ground state.", "Without a U, the gap in r²SCAN+rVV10 of a compound with moments on an open d shell can be several times too narrow.", "r²SCAN+rVV10 can choose the wrong magnetic order, or give one to a crystal that really has none."], "caution": "Some of these results are doubtful; see the notes after them.", "structure": {"cell": {"a": 7.384, "b": 11.986, "c": 5.688, "beta": 112.84}, "sites": [["Rb", "4e", 0, 0.141, 0.25], ["Fe", "4e", 0, 0.5025, 0.25], ["Se", "8f", 0.1962, 0.3893, 0.1027]], "relaxed_in": "r²SCAN+rVV10", "starting_structure": "a calculated one from the Materials Project"}, "values": {"electronic_permittivity": 5.11, "refractive_index": 2.26, "principal_refractive_indices": [2.062, 2.105, 2.576], "birefringence": 0.514, "reflectance_below_the_gap": 0.149, "electronic_polarisability_Å3_per_formula_unit": 16.0, "electronic_permittivity_tensor": [[4.86, 0, -0.87], [0, 4.25, 0], [-0.87, 0, 6.21]], "born_charges_e": [{"site": "Rb", "mean": 1.32, "tensor": [[1.41, 0, 0.06], [0, 1.28, 0], [0, 0, 1.28]]}, {"site": "Fe", "mean": 1.69, "tensor": [[1.37, 0, -0.65], [0, 0.86, 0], [-0.64, 0, 2.85]]}, {"site": "Se", "mean": -1.51, "tensor": [[-1.39, 0.66, 0.29], [0.55, -1.07, 0.36], [0.32, 0.35, -2.07]]}]}, "ground_state": {"method": "r²SCAN+rVV10", "program": "dft", "energy_above_hull_meV_per_atom": 0, "magnetic_order": "antiferromagnetic"}, "notes_on_the_results": {"notes": ["Where the gap without exact exchange is narrow or closed, as it is here, HSE06's electronic permittivity can be far off."]}, "run_times": {"this_property": ["HSE06 single point (8 atoms, 36 k-points, spin-polarised): 63 s on 16 vCPUs (Intel Xeon).", "HSE06 DFPT permittivity and Born charges with their ground state (8 atoms, 36 k-points, further k-points of its own for the field's response, spin-polarised): 8.8 min on 32 vCPUs (Intel Xeon).", "Together these used 5.0 vCPU-hours."]}}